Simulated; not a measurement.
{"formula": "NaNpI6", "space_group": "R-3", "property": "electric field gradients and quadrupole couplings", "method": {"name": "r²SCAN+U (U = 1 eV on Np)", "program": "dft", "known_error": "In our tests on 74 crystals, none a known magnet or with a U, 83 quadrupole couplings lay typically 10% from the measured ones, but small ones can be far off, and in four salts with nearly degenerate d orbitals Fe's Mössbauer splittings were mostly 1.6 to 3 times too large."}, "notes": ["The gradients are for atoms at rest. Vzz is the tensor's principal value of largest size. A coupling is the size of eQVzz/h, for the isotope's tabulated quadrupole moment Q (Stone, IAEA, INDC(NDS)-0833, 2021).", "Spin–orbit coupling is left out, which can move the gradients at and beside Np and I. In our tests it moved some heavy elements' by next to nothing, and Bi's in Bi₂Se₃ by over half.", "The remaining notes are on the crystal's structure and ground state.", "The ground state's moments on neptunium are the spins alone, without the orbital moments that spin–orbit coupling brings. The real moments on neptunium, and their order, may be quite different, or they may vanish.", "r²SCAN+U can choose the wrong magnetic order, or give one to a crystal that really has none."], "caution": "The crystal's structure or ground state is in some doubt; see the notes after the results.", "structure": {"cell": {"a": 7.46, "c": 21.636}, "sites": [["Na", "3a", 0, 0, 0], ["Np", "3b", 0, 0, 0.5], ["I", "18f", 0.0199, 0.3309, 0.4192]], "relaxed_in": "r²SCAN+U (U = 1 eV on Np)", "starting_structure": "a calculated one from the Alexandria database"}, "values": {"sites": {"Na": {"Vzz_1e21_V_per_m2": -0.035, "asymmetry": 0.13, "isotope": "23Na", "quadrupole_coupling_size_MHz": 0.087, "highest_NQR_line_MHz": 0.044}, "Np": {"Vzz_1e21_V_per_m2": null}, "I": {"Vzz_1e21_V_per_m2": 26.6, "asymmetry": 0.29, "isotope": "127I", "quadrupole_coupling_size_MHz": 443, "highest_NQR_line_MHz": 131}}}, "ground_state": {"method": "r²SCAN+U", "program": "dft", "energy_above_hull_meV_per_atom": 143, "magnetic_order": "antiferromagnetic"}, "notes_on_the_results": {"notes": ["In 10²¹ V/m², Vzz comes out as −4.33 (asymmetry 0.40) at Np. That isn't given as a value, since the f shell may be partly filled, and this calculation can't be relied on for which of its orbitals are filled.", "By Löwdin's projections, I's p orbital along the axis of Vzz holds 1.60 electrons, and the two across it 1.81 each on average. These counts move charge from anions to cations, so they compare only between sites with like neighbours, and to about 0.03 electron. In our tests such counts followed large changes of a gradient, but not always those of about 10%.", "The gradients are those of the magnetic state, whose order, uneven filling of the orbitals or slight distortion can give a site a gradient or an asymmetry that the structure's symmetry forbids. Where it makes a site's atoms differ, the largest is given. Vzz runs from +24.9 to +26.6 at I. An NQR line leaves out the hyperfine field of that order, which would split it.", "The remaining notes are on the crystal's structure and ground state.", "In its magnetic order, a distortion strains the crystal by up to 0.2% and shifts atoms by up to 0.01 Å, which is averaged out in the structure that is given.", "The electrons with a U may settle in several states, and this is the lowest that a search found in this cell."]}, "run_times": {"this_property": ["r²SCAN+U single point with electric field gradients (16 atoms, 64 k-points, spin-polarised): 1.9 min on 16 vCPUs (Intel Xeon).", "r²SCAN+U single point (16 atoms, 64 k-points, spin-polarised): 2.5 min on 16 vCPUs (Intel Xeon).", "Together these used 70 vCPU-minutes."]}}